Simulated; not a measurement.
{"formula": "FeOCl", "space_group": "Pmmn", "property": "relaxed structure and ground state", "method": {"name": "PBE", "program": "dft", "in_general": "The crystal is relaxed with density functional theory in a plane-wave PAW code, using PBE, a GGA functional, with spin. DFT starts from a learned potential's guess (PET-MAD or PET-OMat) where that lies near the starting structure, and from the starting structure too where the guess goes far. A few collinear magnetic orders are tried wherever a moment survives, and the relaxation keeps the starting symmetry unless such an order lowers it. All this is at 0 K, for perfectly ordered crystals, without zero-point energy, spin–orbit coupling, a Hubbard U or long-range dispersion forces."}, "structure": {"origin_choice": 2, "cell": {"a": 3.378, "b": 3.694, "c": 8.907}, "sites": [["Fe", "2a", 0.25, 0.25, 0.1065], ["O", "2b", 0.25, 0.75, 0.0452], ["Cl", "2b", 0.25, 0.75, 0.7069]], "relaxed_in": "PBE", "starting_structure": "a measured one from the Crystallography Open Database", "before_relaxation": {"space_group": "Pmmn", "origin_choice": 2, "cell": {"a": 3.302, "b": 3.78, "c": 7.917}, "sites": [["Fe", "2a", 0.25, 0.25, 0.1157], ["O", "2b", 0.25, 0.75, 0.0483], ["Cl", "2b", 0.25, 0.75, 0.67]]}}, "values": {"volume_Å3_per_atom": 18.53, "density_g_per_cm3": 3.21, "formation_energy_eV_per_atom": -1.053, "band_gap_eV": 0.31, "least_direct_gap_eV": 0.46, "magnetic_order": "antiferromagnetic", "net_spin_moment_μB_per_formula_unit": 0.0, "largest_atomic_spin_moment_μB": 3.42}, "measured": ["Measured at an unlisted temperature: a = 3.302 Å, b = 3.780 Å and c = 7.917 Å (Lind, Acta Crystallographica B 26, 1058, 1970; COD 2106381). The relaxed volume is 12.5% larger. In the measured cell, the relaxed fractional coordinates put every atom within 0.30 Å of its measured place."], "notes_on_the_results": {"notes": ["Relaxed FeOCl: space group Pmmn, 6 atoms in the primitive cell, 18.53 Å³ per atom, 3.21 g/cm³", "Neighbours: Fe has 4 O (2 at 1.93 and 2 at 2.16 Å, the nearest two 147° apart) and 2 Cl at 2.37 Å [FeO₄Cl₂ octahedron, uneven bonds, angles 80 to 103°]. O has 4 Fe (2 at 1.93 and 2 at 2.16 Å, the nearest two 147° apart). Cl has 2 Fe at 2.37 Å (91° apart). The shortest Fe–Fe distance is 3.14 Å.", "The strongest bonds, judged by their lengths, form layers, and the shortest contact between those is Cl–Cl at 4.46 Å.", "Formation energy: −1.053 eV per atom, from ferromagnetic bcc Fe (space group Im-3m), O₂ molecules and Cl₂ molecules.", "Magnetism: antiferromagnetic, with no net moment. Spins are opposed in half of the Fe–Fe pairs at 3.14 Å and in all at 3.38 Å. The spins form alternating (110) layers, 2.5 Å apart. The pairs that O bridges at over 140° are Fe–O–Fe at 3.69 Å (147°), all opposed. The moments within atomic spheres, whose radii are about 0.4 of each atom's shortest bond and so grow with it, are Fe ±3.42 μB.", "This is the lowest state found from 14 collinear starts. On the structure relaxed from parallel spins, rougher runs with fewer k-points give the states these energies in meV per Fe, by the share of Fe–Fe pairs that are opposed: this order (half at 3.10 Å, all at 3.31 Å, all at 3.81 Å and half at 7.59 Å), −290; half at 3.10 Å, none at 3.31 Å, all at 3.81 Å and half at 7.59 Å, −268; 1/4 at 3.10 Å, half at 3.31 Å, half at 3.81 Å and 3/4 at 7.59 Å, −166; half at 3.10 Å, all at 3.31 Å, none at 3.81 Å and half at 7.59 Å, −115; parallel, 0. With each relaxed and with the full k-points, this state lies 319 meV per Fe below parallel spins. The list leaves out further states, from −94 up. In the list, the states at −115 and 0 are metals.", "This order strains the crystal by up to 0.9%, which is averaged out in the structure above.", "Band gap (PBE): 0.31 eV, indirect. The least direct gap is 0.46 eV. That is in the zone of the magnetic cell, which is twice as large as the crystal's primitive cell and folds its bands."]}, "run_times": {"this_calculation": ["PBE single point, 20 runs: from 2 s (6 atoms, 180 k-points, light settings) to 26 s (12 atoms, 96 k-points, spin-polarised, light settings) on 4 vCPUs (AMD EPYC), summing to 4.4 min.", "PBE single point (24 atoms, 54 k-points, spin-polarised, light settings): 14 s on 16 vCPUs (AMD EPYC).", "PBE relaxation (6 atoms, 336 k-points, spin-polarised, 18 steps): 4.9 min on 4 vCPUs (AMD EPYC).", "PBE relaxation, 6 runs (spin-polarised): from 11 s (6 atoms, 336 k-points, 2 steps) to 90 s (12 atoms, 96 k-points, 16 steps) on 16 vCPUs, summing to 4.4 min.", "PBE single point with band energies, 2 runs (12 atoms, 180 k-points, spin-polarised): 13 s (bands at 55 k-points) and 31 s (bands at 201 k-points) on 16 vCPUs.", "Together these used 2.0 vCPU-hours."]}}